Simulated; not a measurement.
{"formula": "Y3Fe4CmO12", "space_group": "Pm", "property": "effective masses", "method": {"name": "r²SCAN+U without spin–orbit coupling or phonons, as the bare bands' conductivity masses, averaged over each edge's carriers at 300 K", "program": "The DFT code and BoltzTraP2 26.3.1"}, "notes": ["A carrier's mass is the harmonic mean over directions.", "The distance to the next band is the least at one k-point, among the states within 0.1 eV of the edge.", "The masses are averaged over magnetic domains.", "A density-of-states mass is that of one band with both spins which would hold as many carriers.", "The moments are held in their order, which a real crystal may have lost at 300 K. Another order, even of nearly the same energy, can halve or double a heavy mass.", "These masses can depend strongly on the U, and with the same U two codes differed by a quarter in one of our tests. Real carriers in such a crystal may hop as small polarons, which are left out.", "In reality an actinide's 5f bands are much changed by spin–orbit coupling and by correlation, which are left out, so the figures for any edge that is made of them are only a rough guide.", "Coordinates of k are in the reciprocal axes of the conventional cell.", "The remaining notes are on the crystal's structure and ground state.", "Nearly all the compounds of Cm from which the hull is built are copies of like elements' compounds, so a missing competing phase is likelier than usual.", "In our tests on oxides, the gap in r²SCAN with a U missed measured ones by 0.5 eV on average, and was about as often too wide as too narrow.", "With spin–orbit coupling a gap in r²SCAN+U is usually too narrow, so it needn't be nearer the real one than the gap without.", "r²SCAN+U can choose the wrong magnetic order, or give one to a crystal that really has none."], "caution": "Some of these results are doubtful; see the notes after them.", "structure": {"cell": {"a": 5.318, "b": 7.663, "c": 5.613, "beta": 89.92}, "sites": [["Y", "1a", 0, 0, 0], ["Y", "1a", 0.4638, 0, 0.5036], ["Y", "1b", 0.5004, 0.5, 0.6369], ["Fe", "2c", 0.4819, 0.2474, 0.0697], ["Fe", "2c", 0.9808, 0.2482, 0.5684], ["Cm", "1b", 0.9648, 0.5, 0.1317], ["O", "1a", 0.5952, 0, 0.1127], ["O", "1a", 0.8696, 0, 0.6089], ["O", "1b", 0.0927, 0.5, 0.5407], ["O", "1b", 0.3853, 0.5, 0.0305], ["O", "2c", 0.1754, 0.1908, 0.2662], ["O", "2c", 0.2844, 0.1906, 0.7685], ["O", "2c", 0.6714, 0.3046, 0.377], ["O", "2c", 0.783, 0.3012, 0.8682]], "relaxed_in": "r²SCAN+U (U = 2.5 eV on Fe)", "starting_structure": "a guess, made by putting other elements into another crystal's structure, with its cell estimated from like compounds, by learned potentials and a fit to DFT's volumes"}, "values": {"electron_mass_mₑ": 5.2, "electron_masses_by_direction_mₑ": {"along c": 2.8, "along a": 8.3, "along b": 11}, "electron_density_of_states_mass_mₑ": 4.3, "effective_density_of_conduction_states_at_300_K_per_cm3": 2.2e+20, "conduction_bottom_at": "zone-boundary point k = (0.5, 0.5, 0)", "distance_to_the_next_conduction_band_of_its_spin_eV": 0.01, "distance_to_the_conduction_bottom_of_the_other_spin_eV": 0.0, "hole_mass_mₑ": 6.7, "hole_masses_by_direction_mₑ": {"along b": 4.3, "at 3° from a": 8.0, "at 3° from the normal to the ab plane": 11}, "hole_density_of_states_mass_mₑ": 4.9, "effective_density_of_valence_states_at_300_K_per_cm3": 2.8e+20, "valence_top_at": "zone-boundary point k = (0, 0.5, 0.5)", "distance_to_the_next_valence_band_of_its_spin_eV": 0.02, "distance_to_the_valence_top_of_the_other_spin_eV": 0.19}, "ground_state": {"method": "r²SCAN+U", "program": "dft", "energy_above_hull_meV_per_atom": 3, "magnetic_order": "ferrimagnetic", "kind_of_order_is_decided_in_this_method": false}, "notes_on_the_results": {"notes": ["HSE06 puts the valence top at zone-boundary point k = (0.5, 0.5, 0), so the holes' masses may differ from these.", "The remaining notes are on the crystal's structure and ground state.", "The magnetic order is undecided, since most of the net moment is that of Cm spins, alone or in chains or layers, on which the other spins' couplings largely cancel, and no order was obtained that differs only in that these alternate."], "on_the_method": {"known_error": "We have no test on magnets or on bands as narrow as its electrons' and holes', whose masses depend strongly on the functional and the U, and whose real carriers often hop as small polarons."}}, "run_times": {"this_property": ["r²SCAN+U single point with band energies, 5 runs (20 atoms, 180 k-points, spin-polarised): from 2.3 min to 11 min (both of those: bands at 320 k-points) on 16 vCPUs, summing to 27 min.", "BoltzTraP2, band interpolation and Boltzmann transport (20 atoms, 23 bands, 481 irreducible k-points): 12 s on 4 vCPUs (AMD EPYC).", "Together these used 7.3 vCPU-hours."]}}